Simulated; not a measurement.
{"formula": "CaSn2S3", "space_group": "P2_1/m", "property": "orbital make-up of the electronic states", "method": {"name": "r²SCAN, with Löwdin's projections of the states", "program": "our DFT code", "known_error": "In our tests on 61 crystals, our DFT code and VASP agreed within 0.05 eV on a centre and 1 point on a share nine times in ten, but another choice of orbitals often changes a share by 10 to 60% of itself, and typically moves a centre by 0.1 eV, or by 0.3 for an early metal's d and 0.7 for a metal's p."}, "notes": ["Our DFT code projects the states on free atoms' orbitals, made orthogonal by Löwdin's method, and our own script averages over energy, so counts and shares are approximate.", "A shell's centre is the mean energy of the middle 80% of its filled states, over all its element's atoms, and its marks are the means around their 10% and 90% points. Its count includes its share of the bonds, so a formally empty shell has one too.", "Energies are from the valence-band top, and states are counted down to −17 eV. A shell may have gaps between its marks, so its centre is a mean and needn't be a level. Weight in a distant band can pull a mark far out, and the centre too.", "The shares of the highest filled and the lowest empty state are means over any states that are degenerate with them. Those within 0.3 eV can differ, since a flatter band nearby can outweigh that state.", "The rest of the states lies in shells that aren't named, such as most elements' outer s, or in no orbital, as between the atoms. Most metals' empty p shells aren't projected on, so their neighbours' counts and shares take in part of that weight.", "The empty d shell of Ca is projected on for the shares, and not for the counts.", "The d shell of Ca is wide enough to take in part of the neighbours' states, so its weight in the filled states can be too high.", "These states are calculated without spin–orbit coupling, which would split Sn 5p.", "The remaining notes are on the crystal's structure and ground state.", "The gap in r²SCAN is typically 20 to 30% too narrow, by our tests."], "values": {"filled_shells": {"Sn 5s": {"electrons_per_atom": 1.8, "centre_eV": -5.74, "lower_mark_eV": -9.5, "upper_mark_eV": -0.9}, "Sn 5p": {"electrons_per_atom": 1.7, "centre_eV": null, "lower_mark_eV": null, "upper_mark_eV": -1.3}, "S 3p": {"electrons_per_atom": 4.9, "centre_eV": -3.16, "lower_mark_eV": -5.8, "upper_mark_eV": -1.5}}, "shares_within_0.3_eV_of_the_valence_band_top_percent": {"S 3p": 45, "Sn 5s": 25, "Sn 5p": 21, "Ca 3d": 3, "the rest": 5}, "shares_within_0.3_eV_of_the_conduction_band_bottom_percent": {"Sn 5p": 68, "S 3p": 8, "Sn 5s": 5, "Ca 3d": 4, "the rest": 15}, "shares_of_the_highest_filled_state_percent": {"S 3p": 45, "Sn 5s": 26, "Sn 5p": 22, "Ca 3d": 3, "the rest": 5}, "shares_of_the_lowest_empty_state_percent": {"Sn 5p": 68, "S 3p": 6, "Sn 5s": 4, "Ca 3d": 3, "the rest": 18}}, "structure": {"cell": {"a": 5.942, "b": 12.293, "c": 12.379, "beta": 90.45}, "sites": [["Ca", "2e", 0.2327, 0.25, 0.4081], ["Ca", "4f", 0.2348, 0.5827, 0.0843], ["Sn", "2e", 0.2435, 0.25, 0.7466], ["Sn", "2e", 0.2535, 0.25, 0.0739], ["Sn", "4f", 0.2286, 0.5779, 0.4151], ["Sn", "4f", 0.2477, 0.5896, 0.7518], ["S", "2e", 0.7407, 0.25, 0.3969], ["S", "2e", 0.8141, 0.25, 0.762], ["S", "2e", 0.8115, 0.25, 0.0784], ["S", "4f", 0.1884, 0.0736, 0.2568], ["S", "4f", 0.2066, 0.0893, 0.5731], ["S", "4f", 0.2589, 0.0882, 0.9286]], "relaxed_in": "r²SCAN", "starting_structure": "a calculated one from the Open Quantum Materials Database"}, "ground_state": {"method": "r²SCAN", "program": "our DFT code", "energy_above_hull_meV_per_atom": 66, "magnetic_order": "none"}, "notes_on_the_results": {"notes": ["Part of Sn 5p lies far down, among the s bands, which pull its lower mark down to −13.1 eV, and can pull its centre too, which comes out at −4.67 eV, so neither is given as a value."]}, "run_times": {"this_property": ["Our DFT code, r²SCAN single point with density of states, 2 runs (36 atoms, 45 k-points, 250-point k-mesh for the density of states): 2.9 to 4.7 min each on 16 vCPUs (Intel Xeon).", "Of these, the runs added for the analysis of the shells (methods run: r²SCAN) used 75 vCPU-minutes.", "Of these, the runs added for the analysis of the band edges (methods run: r²SCAN) used 46 vCPU-minutes.", "A calculation may also rest on runs that weren't added for it."]}}